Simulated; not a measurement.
{"compound": "Ce2(dme)3(hfac)6", "formula": "C42H36Ce2F36O18", "g_per_mol": 1792.9, "ligands_with_charges_guessed_from_their_bond_lengths": {"dme": "COCCOC, bound 1 by 2 O to 2 metal atoms, 2 by 2 O", "hfac": "FC(F)(F)C(=O)C=C([O-])C(F)(F)F, bound by 2 O"}, "crystal": "The start is a measured structure (at 147 K, Fatila et al., 2012, doi:10.1107/S0108270112010402; COD 2018454). Some of its sites were disordered, and only one of each was kept. As it's used here, it's in P2_1/c and is made of molecules, with 2 C42H36Ce2F36O18 in a primitive cell.", "method": "Plane-wave PAW DFT in VASP 6.6.1, at 520 eV, without spin–orbit coupling. rev-vdW-DF2 relaxed the crystal, with its cell and in its starting symmetry unless a mode at Γ proved clearly unstable, and the free molecule. r²SCAN-D4, r²SCAN+rVV10 and, in all but the dearest crystals, PBE0-D4 are single points on those structures. The compound is taken to stay this crystal and to evaporate whole: melting, other crystal forms, the loss of a ligand and decomposition weren't calculated, so a value doesn't show that it can be sublimed. Each molecule is in a cube that keeps it over 9 Å from its images, with a dipole correction. The crystal's k-mesh is 2×2×1 for its energies, in a primitive cell of 8.9×13.9×24.7 Å, and repeats over at least 10.5 Å for its relaxation. PBE0's exact exchange is cut off at 7 Å in both phases. No larger or smaller molecule was tried in the vapour. Its vibrations weren't calculated, so it has no vapour pressure, and the crystal's stability is untested.", "known_errors": ["In a check against measurements, rev-vdW-DF2 met our marks for enthalpies and temperatures, but missed our mark for changes between like compounds. They're mostly halides, carbonyls, cyclopentadienyls and β-diketonates, with no amide or alkoxide. Some vibrations, single points and gases' shapes were redone after its first scores.", "On 69 measured crystals the enthalpy's mean error was 13% in rev-vdW-DF2, 13% in r²SCAN-D4, 19% in r²SCAN+rVV10 and 11% in PBE0-D4, with biases of +8%, +3%, +17% and +3%. Part of that is the measurements', as two of one compound differ by 13% on average, in the 39 that have several. In rev-vdW-DF2 the change between 92 like pairs was off by 14 kJ/mol (81% of its mean size), with the right sign in 40 of the 53 changes of 10 kJ/mol or more.", "On 29, the kelvins at which a measured pressure is reached were off by 8%, 12%, 8% and 12%, in that order of methods, and the pressures by a mean 1.0, 1.6, 1.0 and 1.7 powers of ten. For the 16 metal-organics, hypothetical packings included, log10 of the calculated pressure over the measured one averaged +1.2, +1.9, +0.1 and +2.4, and 9 M(acac)3's entropies of sublimation were 12 to 20% too high, which r²SCAN+rVV10's high enthalpies offset.", "Hypothetical packings were off by 24% in 25 enthalpies and 15% in 6 temperatures, in rev-vdW-DF2. The worst temperature, ZrBr4's, was off by -44%.", "A second DFT program, our DFT code, repeated 44 early crystals' static energies on the same structures. It differed by a mean 1.5% in r²SCAN+rVV10, but was always lower in rev-vdW-DF2: by 4 to 7% for compounds with carbon, and by up to 18% for halides.", "In small crystals, 680 eV (six tested) or finer grids (five) moved the static energies by 0.6% at most. Another 3 Å on the least vacuum and the mesh's least repeat (eleven) moved them by up to 0.3%, or 2% in SbI3. A larger cell for the vibrations moved six crystals' entropies by up to 1.6%, and their lowest optical modes by up to 7%, but in 39 whose first cell had forces of over 0.04 eV/Å it moved the entropy by up to 6%, and in 17 of those a low mode by 10 to 58%. ", "For a random 30 early molecules of over 35 atoms, a longer search of the gas's shapes, from another seed, gained at most 0.6 kJ/mol (0.3% of the static energy). "], "spin": {"net_unpaired_electrons": "0", "about": "No other spin of the crystal's own molecule was calculated. The 4f shell of Ce is held in the core, and isn't counted."}, "sublimation": [{"change": "Ce2(dme)3(hfac)6, crystal → Ce2(dme)3(hfac)6, gas", "static_energy_kJ_per_mol": {"rev-vdW-DF2": 241.8, "r²SCAN-D4": 227.4, "r²SCAN+rVV10": 287.1, "PBE0-D4": 198.3, "range": "88.8 kJ/mol, 37% of their mean size"}, "enthalpy_at_298_K_kJ_per_mol_guessed_as_2RT_less": {"rev-vdW-DF2": 236.8, "r²SCAN-D4": 222.5, "r²SCAN+rVV10": 282.1, "PBE0-D4": 193.3, "range": "88.8 kJ/mol, 38% of their mean size"}}], "parts_of_the_first_static_energy_kJ_per_mol": {"parting_the_rigid_molecules_in_rev-vdW-DF2": 266.5, "their_relaxing_in_the_gas_in_rev-vdW-DF2": -24.8, "the_D4_term_of_r²SCAN-D4": 140.8, "the_D4_term_of_PBE0-D4": 215.6}, "in_rev-vdW-DF2": {"mean_bonds_Å": {"measured": {"Ce–O": 2.515}, "relaxed_crystal": {"Ce–O": 2.543}, "gas": {"Ce–O": 2.546}}, "crystal": {"density_g_per_cm3": 1.948, "short_contacts_between_molecules_Å": {"F···H": 2.39, "F···C": 3.12, "F···F": 2.83}, "space_group": "P2_1/c", "hall_symbol": "-P 2ybc", "cell_Å_and_degrees": [8.9, 13.93, 25.576, 90.0, 105.425, 90.0], "fractional_sites": "Ce 0.2785 0.1583 0.3680; F 0.3471 0.4925 0.2983; F 0.5457 0.5449 0.3626; F 0.3121 0.5375 0.3765; F 0.7163 0.2423 0.5360; F 0.8358 0.3563 0.5038; F 0.8571 0.2066 0.4798; F 0.3569 0.7424 0.3320; F 0.5519 0.8284 0.3802; F 0.4703 0.8492 0.2920; F 0.9072 0.8168 0.3805; F 0.7891 0.9142 0.3147; F 0.8429 0.9622 0.3996; F 0.3918 0.3863 0.5241; F 0.2206 0.2991 0.5512; F 0.1611 0.4458 0.5217; F 0.9072 0.4065 0.2766; F 0.8559 0.4858 0.3440; F 0.7343 0.3503 0.3161; O 0.3382 0.3286 0.3510; O 0.5398 0.2015 0.4289; O 0.3658 0.9953 0.3455; O 0.0569 0.0415 0.3558; O 0.2439 0.2450 0.4494; O 0.0358 0.2588 0.3452; O 0.3187 0.0444 0.4516; O 0.4751 0.1659 0.3064; O 0.1536 0.1443 0.2641; C 0.5711 0.3716 0.4190; C 0.1681 0.8843 0.3543; C 0.0663 0.3743 0.4170; C 0.4409 0.3877 0.3746; C 0.6090 0.2809 0.4423; C 0.3114 0.9117 0.3460; C 0.0537 0.9509 0.3582; C 0.1789 0.3231 0.4558; C 0.0034 0.3370 0.3649; C 0.4129 0.4915 0.3527; C 0.7557 0.2730 0.4907; C 0.4222 0.8318 0.3374; C 0.8979 0.9099 0.3637; C 0.2370 0.3643 0.5136; C 0.8748 0.3959 0.3255; C 0.2089 0.0433 0.4843; C 0.6314 0.1280 0.3248; C 0.9889 0.1531 0.2387; C 0.4529 0.9840 0.4720; C 0.4078 0.1399 0.2505; C 0.2488 0.1843 0.2317; H 0.6465 0.4319 0.4353; H 0.1429 0.8083 0.3562; H 0.0237 0.4424 0.4282; H 0.1922 0.9689 0.4965; H 0.0983 0.0717 0.4590; H 0.2495 0.0893 0.5202; H 0.6288 0.0497 0.3194; H 0.6757 0.1458 0.3679; H 0.7054 0.1616 0.3016; H 0.9542 0.2292 0.2348; H 0.9282 0.1161 0.2649; H 0.9615 0.1183 0.1985; H 0.5220 0.9904 0.4424; H 0.4155 0.9086 0.4732; H 0.4004 0.0607 0.2472; H 0.4831 0.1665 0.2257; H 0.2539 0.2632 0.2365; H 0.1975 0.1663 0.1886"}, "gas": {"Ce2(dme)3(hfac)6": {"search": "The learned potential OrbMol-v2 relaxed 56 shaken starts, with any groups turned, and no other isomer tried. DFT relaxed the shape that it has in the crystal's start, and the potential's lowest. The second ended lower, by 9.5 kJ/mol.", "ligand_atoms_at_bonding_distance": "Ce has 9 O (×2)", "dipole_D": 6.79, "structure_Å": "Ce 2.186 2.079 -2.119; Ce -2.429 -2.430 1.672; F 1.975 5.970 -5.580; F 1.585 7.581 -4.137; F 0.079 6.016 -4.468; F 3.684 5.630 1.118; F 4.051 7.324 -0.229; F 5.459 5.638 -0.180; F 5.740 -1.342 1.168; F 5.019 0.631 1.808; F 6.608 0.480 0.297; F 3.545 -3.700 -2.224; F 3.532 -2.561 -4.104; F 1.654 -2.914 -3.016; F -0.388 6.347 -0.947; F -0.586 5.225 0.933; F -2.338 5.521 -0.359; F -2.166 1.536 -4.770; F -3.644 2.148 -3.266; F -2.587 0.237 -3.048; F -2.379 -6.303 5.250; F -0.224 -6.694 5.067; F -0.925 -4.771 5.860; F 1.110 -5.029 -0.554; F 1.250 -6.849 0.668; F -0.396 -6.616 -0.771; F -6.686 -1.871 -1.308; F -6.082 -0.042 -2.370; F -4.995 -1.919 -2.712; F -2.268 2.689 1.424; F -4.200 3.118 0.472; F -4.135 2.415 2.553; F 2.447 -3.536 2.000; F 2.738 -1.357 2.032; F 3.038 -2.539 3.865; F -2.276 -1.733 6.608; F -0.198 -1.112 6.955; F -1.637 0.305 6.089; O 1.843 4.115 -3.488; O 3.391 3.953 -1.065; O 3.962 1.102 -0.657; O 2.504 -0.344 -2.602; O 0.585 3.632 -0.946; O -0.179 1.600 -2.751; O -2.080 -4.179 3.414; O -1.285 -4.384 0.678; O -4.138 -1.922 -0.093; O -2.919 0.021 1.599; O 0.024 -2.282 2.043; O -1.903 -1.419 3.874; O 1.230 0.967 0.099; O -1.285 -1.592 -0.581; O 4.534 2.423 -3.310; O 2.327 1.579 -4.743; O -4.205 -4.396 1.327; O -4.671 -2.222 3.002; C 2.729 5.952 -2.222; C 4.078 -1.261 -1.045; C -1.585 3.359 -1.916; C -0.412 -5.653 2.518; C -4.454 0.454 -0.192; C 0.399 -1.857 4.368; C 2.036 5.348 -3.278; C 3.354 5.208 -1.209; C 4.394 -0.056 -0.398; C 3.178 -1.299 -2.117; C -0.611 3.986 -1.116; C -1.293 2.205 -2.646; C -1.243 -5.120 3.518; C -0.512 -5.253 1.180; C -4.643 -0.876 -0.592; C -3.625 0.790 0.888; C 0.770 -2.194 3.062; C -0.919 -1.467 4.661; C 1.416 6.252 -4.364; C 4.135 5.971 -0.117; C 5.441 -0.087 0.737; C 2.978 -2.640 -2.856; C -1.001 5.276 -0.358; C -2.441 1.539 -3.434; C -1.179 -5.736 4.933; C 0.382 -5.951 0.134; C -5.608 -1.159 -1.763; C -3.562 2.271 1.324; C 2.264 -2.422 2.755; C -1.246 -1.001 6.096; C 1.532 1.756 1.274; C -1.460 -2.496 -1.700; C 5.783 2.495 -2.593; C 1.135 1.609 -5.552; C -4.282 -5.089 0.066; C -4.867 -1.293 4.091; C -0.055 0.323 0.197; C -0.005 -0.931 -0.658; C 4.689 1.878 -4.629; C 3.442 2.182 -5.415; C -5.511 -4.146 1.870; C -5.358 -3.472 3.208; H 2.793 7.036 -2.189; H 4.552 -2.181 -0.713; H -2.592 3.765 -1.940; H 0.291 -6.438 2.781; H -4.980 1.244 -0.723; H 1.150 -1.841 5.153; H 0.759 2.524 1.433; H 2.505 2.235 1.101; H 1.602 1.091 2.150; H -0.698 -3.289 -1.672; H -2.463 -2.929 -1.610; H -1.389 -1.926 -2.639; H 6.225 1.489 -2.489; H 5.563 2.906 -1.603; H 6.478 3.155 -3.138; H 0.790 2.648 -5.689; H 0.375 1.029 -5.021; H 1.347 1.148 -6.531; H -4.834 -4.482 -0.670; H -3.252 -5.252 -0.272; H -4.785 -6.059 0.210; H -4.490 -1.719 5.034; H -4.298 -0.390 3.847; H -5.941 -1.062 4.175; H -0.849 1.009 -0.145; H -0.248 0.072 1.253; H 0.790 -1.610 -0.302; H 0.186 -0.666 -1.711; H 4.862 0.787 -4.563; H 5.557 2.349 -5.125; H 3.279 3.272 -5.502; H 3.535 1.749 -6.428; H -6.082 -3.505 1.172; H -6.045 -5.106 1.998; H -4.781 -4.096 3.915; H -6.360 -3.275 3.628"}}}, "run_times": ["r²SCAN single point on a molecule, to choose its spin, in VASP (134 atoms): 349 s on 32 vCPUs (AMD EPYC).", "rev-vdW-DF2 relaxation of a crystal and its cell in VASP (268 atoms): 9,281 s on 32 vCPUs (AMD EPYC).", "single points on a crystal, up to r²SCAN+rVV10, in VASP (268 atoms): 1,635 s on 32 vCPUs (AMD EPYC).", "single points on a crystal, up to PBE0, in VASP (268 atoms): 20,692 s on 32 vCPUs (AMD EPYC).", "rev-vdW-DF2 single point on a molecule in its crystal's shape, in VASP (134 atoms): 633 s on 32 vCPUs (AMD EPYC).", "a search of a molecule's shapes, with the learned potential OrbMol-v2 (134 atoms): 2,319 s on 8 vCPUs (AMD EPYC).", "rev-vdW-DF2 relaxation of a molecule in VASP, 2 runs (134 atoms): 12,316 to 13,024 s each on 32 vCPUs (AMD EPYC).", "single points on a molecule, up to r²SCAN+rVV10, in VASP (134 atoms): 3,773 s on 32 vCPUs (Intel Xeon).", "single points on a molecule, up to PBE0, in VASP (134 atoms): 31,320 s on 32 vCPUs (AMD EPYC)."]}